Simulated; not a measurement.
{"formula": "Eu2Te4O11", "space_group": "C2/c", "property": "band gap and magnetic moments under pressure", "method": {"name": "r²SCAN, from cells of slightly less and more volume with the shape and atoms relaxed, at 0 K", "program": "dft", "known_error": "In our tests of r²SCAN on nine mostly stiff crystals without moments, the gap's dE/d ln V was on average 1.0 eV from the measured one and its dE/dP 7 meV per GPa, though a soft crystal's error per GPa can be many times that, and those tests say nothing of a magnet's slopes."}, "notes": ["The slopes leave out spin–orbit coupling, which can change them.", "The remaining notes are on the crystal's structure and ground state.", "r²SCAN puts Eu's filled 4f levels too high, which narrows the gap of a compound of divalent Eu or closes it, and its volume can be 5% too small. It also binds trivalent Eu too weakly, by about 0.6 eV for each Eu atom beyond its usual error, in our test against measurement.", "Beside the open 4f shell of trivalent Ce, Eu or Yb, the gap in r²SCAN usually opens at the 4f levels, and was 4 to 8 times too narrow in our tests on five oxides.", "r²SCAN can choose the wrong magnetic order, or give one to a crystal that really has none."], "caution": "Some of these results are doubtful; see the notes after them.", "structure": {"cell": {"a": 12.555, "b": 5.208, "c": 16.286, "beta": 105.61}, "sites": [["Eu", "8f", 0.1189, 0.2462, 0.0373], ["Te", "8f", 0.1193, 0.2222, 0.6998], ["Te", "8f", 0.1312, 0.2214, 0.3745], ["O", "4e", 0, 0.6486, 0.25], ["O", "8f", 0.023, 0.0866, 0.5988], ["O", "8f", 0.0715, 0.3873, 0.4537], ["O", "8f", 0.1473, 0.4495, 0.1694], ["O", "8f", 0.2087, 0.0386, 0.9463], ["O", "8f", 0.2461, 0.0657, 0.6263]], "relaxed_in": "r²SCAN", "starting_structure": "a measured one from the Crystallography Open Database"}, "values": {"gap_slope_with_pressure_meV_per_GPa": 8.1, "gap_slope_with_log_volume_eV": -0.4, "least_direct_gap_slope_with_log_volume_eV": -0.36, "log_moment_slope_with_log_volume": 0.11, "hydrostatic_bulk_modulus_GPa": 48.8}, "ground_state": {"method": "r²SCAN", "program": "dft", "energy_above_hull_meV_per_atom": 0, "band_gap_eV": 0.36, "band_gap_with_spin_orbit_eV": 0.38, "magnetic_order": "ferromagnetic", "kind_of_order_is_decided_in_this_method": false}, "notes_on_the_results": {"notes": ["With 1% less and more volume (steps of 0.01 in ln V), and the shape and atoms relaxed, in the same magnetic order, the pressure changes by +0.51 and −0.46 GPa, which is a bulk modulus of 48.8 GPa. Each 1% of volume changes a by 0.22%, b by 0.22% and c by 0.44%, and the angles too.", "The r²SCAN gap changes by +5 meV when squeezed and by −3 meV when stretched, so dE/d ln V is −0.40 eV and dE/dP is 8.1 meV per GPa.", "The least direct gap changes by +4 meV when squeezed and by −3 meV when stretched, so its dE/d ln V is −0.36 eV and its dE/dP is 7.3 meV per GPa.", "The integral of the spin density's size, which is 0.74 μB per atom, changes by −0.11% when squeezed and by +0.11% when stretched, so d ln m/d ln V is 0.11. The net moment doesn't change.", "A slope of under 1 eV in the volume is within the method's error, so even its sign is unsure.", "The remaining notes are on the crystal's structure and ground state.", "Its Eu has a moment of about 6 μB, which marks it as trivalent, or nearly so. The real trivalent ion has no moment in its ground state, since its orbital moment, which is left out here, cancels its spin. r²SCAN also puts its one empty majority-spin 4f level at or just above the Fermi level, which closes any real gap or makes it far too narrow.", "The magnetic order is undecided, since the lowest states are too close to rank with confidence.", "The gap depends on the order: in r²SCAN and on the same k-points, another state, with opposed spins and no net moment, has a gap that is 0.06 eV wider.", "The ground state's band edges weren't searched for again with spin–orbit coupling, so its gap with that may be too wide."]}, "run_times": {"this_property": ["r²SCAN relaxation in a fixed cell, 7 runs (34 atoms, 98 k-points, spin-polarised): from 2.2 min (1 step) to 6.9 min (7 steps) on 16 vCPUs (Intel Xeon), summing to 37 min.", "r²SCAN single point with band energies, 3 runs (34 atoms, 98 k-points, bands at 28 k-points, spin-polarised): 76 s to 1.9 min each on 16 vCPUs (Intel Xeon), summing to 4.9 min.", "Together these used 11 vCPU-hours."]}}